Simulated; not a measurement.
{"material": "amorphous Zn₄₀Sn₃₃Ga₂₇ oxide", "family": "amorphous oxide semiconductors", "design": {"base": "Sn", "second": "Ga", "second_percent": 27, "third": "Zn", "third_percent": 40, "fourth": null, "fourth_percent": 0}, "nominal_atomic_percent": {"Ga": 10.95, "O": 59.43, "Sn": 13.39, "Zn": 16.23}, "method": "The learned potential PET-MAD-S 1.6 cooled 6 melts of about 98 atoms (starting temperature 3400 to 3900 K) at 75 to 87 K/ps, with its pressure corrected to DFT's, to 45% of their starting temperature, and then to 300 K in a few ps. r²SCAN+rVV10 then relaxed each glass's atoms and volume at 0 K. Springs kept the hot anions from pairing. So fast a quench leaves more disorder than a real glass has, and the composition may really crystallise or unmix. VASP then calculated the cells in r²SCAN+rVV10 at one k-point, without spin. A cell counts as relaxed if no force is over 0.15 eV/Å. A learned potential proposes how the ions follow a strain or a field, and directions in which it slides are pinned. That can leave one cell's modulus a fifth too high. The moduli are Voigt's averages, an upper bound. Neighbours are counted within 1.32 times the cation's usual distance to its three nearest anions, and their means are over the cations. The mean bond length averages each kind of bond's median. The formation energy is from the elements' crystals and molecules, whose runs had their own cutoff and k-meshes, with no correction. The electrons' responses are plain r²SCAN's. ε∞ is from our DFT code, by perturbation theory on a 3×3×3 mesh, with the cells as VASP had relaxed them. The ions' part of κ is VASP's, with Born charges from a finite field at one k-point. The spectrum is VASP's, of independent electrons on a 3×3×3 mesh, with the empty bands raised by HSE06's shift. Tauc's line is fitted where α is 30,000 to 200,000 per cm, and no gap is given where it ends well below the cells' lowest transitions. The index is at 633 nm, from our DFT code's ε∞, with that spectrum's dispersion.", "check_against_measurements": {"summary": "Against measurements on dense films and bulk glasses of oxides and oxynitrides, this method's mean error, and its root-mean-square error in a change, were: density 1% low and 5% (45 cases); Young's modulus 18% low and 21% (29 cases); index 1% high and 3% (34 cases); dielectric constant κ 3% low and 37% (76 cases); Tauc gap 13% low and 23% (31 cases, and 1 with no value). Over amorphous materials of all sorts, they were 1% high and 2% for 50 bond lengths, and 1% high and 13% for 53 coordination numbers. No formation energy or thermal conductivity was compared. Those cases had ε∞ from VASP's finite field at one k-point, so the index and κ with our DFT code's ε∞ haven't been compared with measurements.", "properties": {"density": {"bar": "met", "least_change_taken_as_resolved": "12%"}, "Young's modulus": {"bar": "missed, with an error in a change of 21% (23% among films), against a bar of 11% and 64% for predicting no change", "least_change_taken_as_resolved": "26%"}, "refractive index": {"bar": "missed, with an error in a change of 4.1% among films, against a bar of 3.5% and 19% for predicting no change", "least_change_taken_as_resolved": "7%"}, "dielectric constant κ": {"bar": "missed, with an error in a change of 37% (45% among films), against a bar of 15% and 90% for predicting no change", "least_change_taken_as_resolved": "57%"}, "mean bond length": {"bar": "missed, with an error in a change of 2.7% among films, against a bar of 2% and 22% for predicting no change", "least_change_taken_as_resolved": "4%"}, "mean coordination number": {"bar": "missed, with an error in a change of 13% (15% among films), against a bar of 10% and 69% for predicting no change", "least_change_taken_as_resolved": "17%"}}}, "density_g_per_cm3": {"mean": 5.969, "standard_error": 0.066, "cells": 6}, "youngs_modulus_gpa": {"mean": 108.093, "standard_error": 6.468, "cells": 6}, "refractive_index": {"mean": 2.082, "standard_error": 0.016, "cells": 4}, "static_dielectric_constant": {"mean": 13.859, "standard_error": 0.471, "cells": 4}, "mean_coordination": {"mean": 4.912, "standard_error": 0.044, "cells": 6}, "mean_bond_length_angstrom": {"mean": 2.0, "standard_error": 0.004, "cells": 6}, "formation_energy_ev_per_atom": {"mean": -1.755, "standard_error": 0.008, "cells": 6}, "reuss_lower_bound_on_youngs_modulus_gpa": 89.13, "neighbours": {"Ga": {"O": {"number": 4.594, "median_distance_angstrom": 1.897}}, "O": {"Ga": {"number": 0.84, "median_distance_angstrom": 1.897}, "Sn": {"number": 1.291, "median_distance_angstrom": 2.059}, "Zn": {"number": 1.223, "median_distance_angstrom": 2.007}}, "Sn": {"O": {"number": 5.722, "median_distance_angstrom": 2.059}}, "Zn": {"O": {"number": 4.458, "median_distance_angstrom": 2.007}}}, "notes_on_the_results": {"remarks": ["HSE06's highest filled and lowest empty levels at Γ, which may be a defect's, lie 2.64, 2.28, 2.41, 2.62 eV apart in the cells. It puts the six levels on each side of the gap 1.22 eV further apart, on average, than r²SCAN does.", "No Tauc gap is given, since the fitted line ends below the cells' lowest transitions.", "The cells' own indices are 2.064, 2.126, 2.051, 2.086, and those cells' mean density is 6.008 g/cm³."]}, "run_times": ["r²SCAN response to a field in our DFT code, 4 runs (96 to 101 atoms): 25 to 30 s each on one H100."]}